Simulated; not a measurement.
{"formula": "C20H10CoN12", "space_group": "P-1", "property": "Bader charges", "method": {"name": "r²SCAN+rVV10, with Bader's analysis of the density", "program": "our DFT code", "known_error": "In our tests on over 100 crystals, our DFT code's and VASP's mean charges of an element differed by 0.01 e in the median, and by about 0.3 e at most, in perchlorates, where our DFT code's match a calculation with all the electrons."}, "notes": ["Sites are numbered by element in the order of the structure's list, and are given only where an element's atoms differ by 0.05 e or more.", "A Bader charge is not an oxidation state: in a salt it's usually smaller, and in an alloy it also counts how the atoms share the space.", "Our own script averages the atoms' charges, and gives any maximum of the density on a bond between two like atoms of a non-metal or metalloid to those atoms.", "The remaining notes are on the crystal's structure and ground state.", "Without a U, the gap in r²SCAN+rVV10 of a compound with moments on an open d shell can be several times too narrow.", "r²SCAN+rVV10 can choose the wrong magnetic order, or give one to a crystal that really has none."], "values": {"mean_charges_e": {"Co": 1.46, "C": 0.4, "N": -0.94, "H": 0.17}, "charges_of_unlike_sites_e": {"C1": 0.0, "C2": -0.03, "C3": 0.43, "C4": -0.02, "C5": 0.41, "C6": 0.02, "C7": 0.95, "C8": 0.97, "C9": 0.96, "C10": 0.36, "N1": -0.69, "N2": -0.05, "N3": -1.36, "N4": -1.36, "N5": -0.85, "N6": -1.33, "H1": 0.08, "H2": 0.1, "H3": 0.06, "H4": 0.55, "H5": 0.08}, "mean_basin_volumes_Å3": {"Co": 8.9, "C": 10.5, "N": 16.4, "H": 5.7}}, "structure": {"cell": {"a": 7.148, "b": 7.852, "c": 9.207, "alpha": 75.11, "beta": 79.86, "gamma": 89.29}, "sites": [["Co", "1a", 0, 0, 0], ["C", "2i", 0.0591, 0.663, 0.7705], ["C", "2i", 0.1051, 0.5525, 0.6755], ["C", "2i", 0.1159, 0.8408, 0.7098], ["C", "2i", 0.2047, 0.6143, 0.5243], ["C", "2i", 0.2139, 0.9002, 0.5588], ["C", "2i", 0.261, 0.7892, 0.4623], ["C", "2i", 0.3136, 0.7219, 0.0957], ["C", "2i", 0.3507, 0.2741, 0.9229], ["C", "2i", 0.4601, 0.4523, 0.2061], ["C", "2i", 0.4762, 0.6312, 0.1289], ["N", "2i", 0.0987, 0.9841, 0.7705], ["N", "2i", 0.1784, 0.1227, 0.6673], ["N", "2i", 0.182, 0.8037, 0.0681], ["N", "2i", 0.2128, 0.1867, 0.9704], ["N", "2i", 0.2474, 0.0749, 0.5407], ["N", "2i", 0.4371, 0.3037, 0.2691], ["H", "2i", -0.0169, 0.6153, 0.8863], ["H", "2i", 0.0664, 0.4134, 0.717], ["H", "2i", 0.2372, 0.5204, 0.4561], ["H", "2i", 0.3185, 0.1657, 0.4453], ["H", "2i", 0.3375, 0.8383, 0.3467]], "relaxed_in": "r²SCAN+rVV10", "starting_structure": "a measured one from the Crystallography Open Database"}, "ground_state": {"method": "r²SCAN+rVV10", "program": "our DFT code", "energy_above_hull_meV_per_atom": 325, "magnetic_order": "antiferromagnetic"}, "notes_on_the_results": {"notes": ["The basins leave out 4% of the cell, where the density is under 0.001 electrons per bohr³.", "The remaining notes are on the crystal's structure and ground state.", "Its volume ends 6% smaller than in the measured structure from which it began. The calculation leaves out thermal and zero-point expansion."]}, "run_times": {"this_property": ["Our DFT code, r²SCAN+rVV10 single point with Bader charges (86 atoms, 48 k-points, spin-polarised): 11 min on 16 vCPUs (Intel Xeon)."]}}